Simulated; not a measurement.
{"formula": "Rb2NiRh3F12", "space_group": "R-3m", "property": "plasma frequency and Fermi velocity", "method": {"name": "r²SCAN+U (U = 2.4 eV on Ni)", "program": "The DFT code and BoltzTraP2 26.3.1", "known_error": "In our tests on 28 metals, its plasma frequencies missed the measured ones by 13% in the median and were mostly too high, most of all in the magnets Fe and FeSn, at 1.7 and 2.6 times the measured."}, "notes": ["BoltzTraP2 interpolated the bands from 231 irreducible k-points. The sums over the Fermi surface are at 300 K, without spin–orbit coupling. The plasma frequency is Drude's, unscreened. All electrons are taken to have one mean free path λ, which isn't calculated. Correlations that make electrons heavier are left out.", "These figures depend on the U, and this method can leave a real Mott insulator metallic.", "These are the figures of the magnetic order that is given, and can change much with that order.", "The remaining notes are on the crystal's structure and ground state.", "r²SCAN+U can choose the wrong magnetic order, or give one to a crystal that really has none."], "caution": "Some of these results are doubtful; see the notes after them.", "structure": {"cell": {"a": 7.391, "c": 17.79}, "sites": [["Rb", "6c", 0, 0, 0.3649], ["Ni", "3a", 0, 0, 0], ["Rh", "9d", 0.5, 0, 0.5], ["F", "18h", 0.1328, 0.8672, 0.9422], ["F", "18h", 0.135, 0.865, 0.1963]], "relaxed_in": "r²SCAN+U (U = 2.4 eV on Ni)", "starting_structure": "a calculated one from the Alexandria database"}, "values": {"plasma_frequency_eV": 0.73, "rms_fermi_velocity_1e5_m_per_s": 1.02, "resistivity_times_mean_free_path_1e-16_ohm_m2": 108, "lowest_plasma_frequency_eV": 0.01, "highest_plasma_frequency_eV": 0.9, "resistivity_times_mean_free_path_along_best_axis_1e-16_ohm_m2": 71.7, "resistivity_times_mean_free_path_along_worst_axis_1e-16_ohm_m2": null, "spin_polarisation_of_current_percent": -100}, "ground_state": {"method": "r²SCAN+U", "program": "dft", "energy_above_hull_meV_per_atom": 33, "magnetic_order": "ferromagnetic", "kind_of_order_is_decided_in_this_method": false}, "notes_on_the_results": {"notes": ["The plasma frequency is 0.90 eV in the ab plane and 0.01 along c, with a root mean square of 0.73.", "The resistivity times λ is 71.7 × 10⁻¹⁶ Ω m² in the ab plane and over 100000 along c, with a harmonic mean of 108. A product of over 999 isn't given as a value, since it is only rough, and the k-mesh's noise can make it far too low.", "The mean plasma frequency is 0.00 eV for the majority spin and 0.73 eV for the minority spin, which add in squares. In these sums the two spins have 0.00 and 0.31 states per eV and atom. With one relaxation time, the current's spin polarisation is 100%, in favour of the minority spin.", "A plasma frequency under 0.2 eV may be mostly the k-mesh's noise.", "The remaining notes are on the crystal's structure and ground state.", "The magnetic order is undecided, since the lowest states are too close to rank with confidence.", "The ground state's Fermi level lies about 0.1 eV above a gap of about 1.1 eV, with 1 electron between them for every 18 atoms.", "The crystal comes out as a metal with its U, which suits insulators: a U favours moments, and an order of charges or orbitals that would open a gap can be missed."]}, "run_times": {"this_property": ["r²SCAN+U single point with band energies, 5 runs (18 atoms, 400 k-points, spin-polarised): from 38 s (bands at 44 k-points) to 98 s (bands at 320 k-points) on 16 vCPUs (Intel Xeon), summing to 5.7 min.", "BoltzTraP2, band interpolation and Boltzmann transport, 3 runs (18 atoms, 3 bands): from 3 s (44 irreducible k-points) to 3 s (231 irreducible k-points) on 4 vCPUs (AMD EPYC), summing to 9 s.", "Together these used 91 vCPU-minutes."]}}